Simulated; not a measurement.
{"series": "Ions by the loss of H from SiHIX, in the gas", "what_changes": "the ligand X", "about": "These values are gathered from the members' own records, and the series may have further members that aren't given here. A pair of members is compared in the methods that have both. The methods disagree on it if two put it in opposite orders, each by more than any stated margin, and it's otherwise too close to tell if one is within that margin. Signs are counted likewise. A percentage is null where the mean size is within the margin. Agreement between methods doesn't show that they're right.", "quantities": [{"quantity": "the threshold at 0 K of dissociative attachment, with the electron on what is lost, in eV", "methods_and_checks": ["A threshold is the least energy that an electron has to bring for the parts at rest, with no barrier or resonance calculated, and a negative one means that the step gives out energy. Single points in PySCF, in a triple-zeta basis with diffuse functions (quadruple zeta for CCSD(T)), on ωB97X-D3(BJ) structures, with a shared spin–orbit shift and, unless the value is vertical, zero-point energy. A member may never have been made. Each ion has the lowest form that any start reached. Other isomers weren't searched for, and may lie lower. Thresholds of attachment aren't checked against measurements."], "members": [{"member": "e⁻ + SiHFI → SiFI + H⁻ (X = F)", "ωB97M-V": 1.04, "PBE0-D3(BJ)": 1.43, "r²SCAN-D4": 1.48, "B2GP-PLYP-D3(BJ)": 1.43, "CCSD(T)": 1.22}, {"member": "e⁻ + SiHClI → SiClI + H⁻ (X = Cl)", "ωB97M-V": 1.17, "PBE0-D3(BJ)": 1.53, "r²SCAN-D4": 1.57, "B2GP-PLYP-D3(BJ)": 1.53, "CCSD(T)": 1.33}, {"member": "e⁻ + SiHBrI → SiBrI + H⁻ (X = Br)", "ωB97M-V": 1.19, "PBE0-D3(BJ)": 1.54, "r²SCAN-D4": 1.57, "B2GP-PLYP-D3(BJ)": 1.54, "CCSD(T)": 1.34}], "agreement": {"margin": 0.05, "all methods": {"on_each_member's_sign": {"agree": 3, "disagree": 0}, "on_each_pair's_order": {"agree": 2, "disagree": 0, "too_close_to_tell": 1}}, "PBE0-D3(BJ) against ωB97M-V": {"on_each_member's_sign": {"agree": 3, "disagree": 0}, "on_each_pair's_order": {"agree": 2, "disagree": 0, "too_close_to_tell": 1}, "mean_difference": 0.367, "mean_absolute_difference_as_percent_of_the_mean_size": 32.4, "mean_absolute_difference_in_changes_between_members_as_percent_of_their_mean_size": 26.7}, "r²SCAN-D4 against ωB97M-V": {"on_each_member's_sign": {"agree": 3, "disagree": 0}, "on_each_pair's_order": {"agree": 2, "disagree": 0, "too_close_to_tell": 1}, "mean_difference": 0.407, "mean_absolute_difference_as_percent_of_the_mean_size": 35.9, "mean_absolute_difference_in_changes_between_members_as_percent_of_their_mean_size": 40.0}, "B2GP-PLYP-D3(BJ) against ωB97M-V": {"on_each_member's_sign": {"agree": 3, "disagree": 0}, "on_each_pair's_order": {"agree": 2, "disagree": 0, "too_close_to_tell": 1}, "mean_difference": 0.367, "mean_absolute_difference_as_percent_of_the_mean_size": 32.4, "mean_absolute_difference_in_changes_between_members_as_percent_of_their_mean_size": 26.7}, "CCSD(T) against ωB97M-V": {"on_each_member's_sign": {"agree": 3, "disagree": 0}, "on_each_pair's_order": {"agree": 2, "disagree": 0, "too_close_to_tell": 1}, "mean_difference": 0.163, "mean_absolute_difference_as_percent_of_the_mean_size": 14.4, "mean_absolute_difference_in_changes_between_members_as_percent_of_their_mean_size": 20.0}}}, {"quantity": "the threshold at 0 K of dissociative ionisation, in eV", "methods_and_checks": ["A threshold is the least energy that an electron has to bring for the parts at rest, with no barrier or resonance calculated, and a negative one means that the step gives out energy. Single points in PySCF, in a triple-zeta basis with diffuse functions (quadruple zeta for CCSD(T)), on ωB97X-D3(BJ) structures, with a shared spin–orbit shift and, unless the value is vertical, zero-point energy. A member may never have been made. Each ion has the lowest form that any start reached. Other isomers weren't searched for, and may lie lower. The check that follows covers only the members that are marked as within it. On 16 measured thresholds of dissociative ionisation (of halomethanes, three hydrides and three carbonyls), ωB97M-V is off by a mean of 0.25 eV (2.1%), which passes the limit of 3% that was set beforehand, as do its trends."], "members": [{"member": "e⁻ + SiHFI → SiFI⁺ + H + 2 e⁻ (X = F)", "ωB97M-V": 11.27, "PBE0-D3(BJ)": 11.33, "r²SCAN-D4": 11.36, "B2GP-PLYP-D3(BJ)": 11.27, "CCSD(T)": 11.37}, {"member": "e⁻ + SiHClI → SiClI⁺ + H + 2 e⁻ (X = Cl)", "ωB97M-V": 11.05, "PBE0-D3(BJ)": 11.07, "r²SCAN-D4": 11.09, "B2GP-PLYP-D3(BJ)": 11.02, "CCSD(T)": 11.13}, {"member": "e⁻ + SiHBrI → SiBrI⁺ + H + 2 e⁻ (X = Br)", "ωB97M-V": 10.94, "PBE0-D3(BJ)": 10.94, "r²SCAN-D4": 10.96, "B2GP-PLYP-D3(BJ)": 10.89, "CCSD(T)": 11.0}], "agreement": {"margin": 0.05, "all methods": {"on_each_member's_sign": {"agree": 3, "disagree": 0}, "on_each_pair's_order": {"agree": 3, "disagree": 0}}, "PBE0-D3(BJ) against ωB97M-V": {"on_each_member's_sign": {"agree": 3, "disagree": 0}, "on_each_pair's_order": {"agree": 3, "disagree": 0}, "mean_difference": 0.0267, "mean_absolute_difference_as_percent_of_the_mean_size": 0.2, "mean_absolute_difference_in_changes_between_members_as_percent_of_their_mean_size": 18.2}, "r²SCAN-D4 against ωB97M-V": {"on_each_member's_sign": {"agree": 3, "disagree": 0}, "on_each_pair's_order": {"agree": 3, "disagree": 0}, "mean_difference": 0.05, "mean_absolute_difference_as_percent_of_the_mean_size": 0.5, "mean_absolute_difference_in_changes_between_members_as_percent_of_their_mean_size": 21.2}, "B2GP-PLYP-D3(BJ) against ωB97M-V": {"on_each_member's_sign": {"agree": 3, "disagree": 0}, "on_each_pair's_order": {"agree": 3, "disagree": 0}, "mean_difference": -0.0267, "mean_absolute_difference_as_percent_of_the_mean_size": 0.2, "mean_absolute_difference_in_changes_between_members_as_percent_of_their_mean_size": 15.2}, "CCSD(T) against ωB97M-V": {"on_each_member's_sign": {"agree": 3, "disagree": 0}, "on_each_pair's_order": {"agree": 3, "disagree": 0}, "mean_difference": 0.08, "mean_absolute_difference_as_percent_of_the_mean_size": 0.7, "mean_absolute_difference_in_changes_between_members_as_percent_of_their_mean_size": 12.1}}}, {"quantity": "the threshold at 0 K of dissociative attachment, with the electron on what remains, in eV", "methods_and_checks": ["A threshold is the least energy that an electron has to bring for the parts at rest, with no barrier or resonance calculated, and a negative one means that the step gives out energy. Single points in PySCF, in a triple-zeta basis with diffuse functions (quadruple zeta for CCSD(T)), on ωB97X-D3(BJ) structures, with a shared spin–orbit shift and, unless the value is vertical, zero-point energy. A member may never have been made. Each ion has the lowest form that any start reached. Other isomers weren't searched for, and may lie lower. Thresholds of attachment aren't checked against measurements."], "members": [{"member": "e⁻ + SiHFI → SiFI⁻ + H (X = F)", "ωB97M-V": 0.72, "PBE0-D3(BJ)": 0.73, "r²SCAN-D4": 0.83, "B2GP-PLYP-D3(BJ)": 0.8, "CCSD(T)": 0.79}, {"member": "e⁻ + SiHClI → SiClI⁻ + H (X = Cl)", "ωB97M-V": 0.5, "PBE0-D3(BJ)": 0.5, "r²SCAN-D4": 0.59, "B2GP-PLYP-D3(BJ)": 0.55, "CCSD(T)": 0.54}, {"member": "e⁻ + SiHBrI → SiBrI⁻ + H (X = Br)", "ωB97M-V": 0.41, "PBE0-D3(BJ)": 0.4, "r²SCAN-D4": 0.49, "B2GP-PLYP-D3(BJ)": 0.45, "CCSD(T)": 0.43}], "agreement": {"margin": 0.05, "all methods": {"on_each_member's_sign": {"agree": 3, "disagree": 0}, "on_each_pair's_order": {"agree": 3, "disagree": 0}}, "PBE0-D3(BJ) against ωB97M-V": {"on_each_member's_sign": {"agree": 3, "disagree": 0}, "on_each_pair's_order": {"agree": 3, "disagree": 0}, "mean_difference": 0.0, "mean_absolute_difference_as_percent_of_the_mean_size": 1.2, "mean_absolute_difference_in_changes_between_members_as_percent_of_their_mean_size": 6.5}, "r²SCAN-D4 against ωB97M-V": {"on_each_member's_sign": {"agree": 3, "disagree": 0}, "on_each_pair's_order": {"agree": 3, "disagree": 0}, "mean_difference": 0.0933, "mean_absolute_difference_as_percent_of_the_mean_size": 17.2, "mean_absolute_difference_in_changes_between_members_as_percent_of_their_mean_size": 9.7}, "B2GP-PLYP-D3(BJ) against ωB97M-V": {"on_each_member's_sign": {"agree": 3, "disagree": 0}, "on_each_pair's_order": {"agree": 3, "disagree": 0}, "mean_difference": 0.0567, "mean_absolute_difference_as_percent_of_the_mean_size": 10.4, "mean_absolute_difference_in_changes_between_members_as_percent_of_their_mean_size": 12.9}, "CCSD(T) against ωB97M-V": {"on_each_member's_sign": {"agree": 3, "disagree": 0}, "on_each_pair's_order": {"agree": 3, "disagree": 0}, "mean_difference": 0.0433, "mean_absolute_difference_as_percent_of_the_mean_size": 8.0, "mean_absolute_difference_in_changes_between_members_as_percent_of_their_mean_size": 16.1}}}]}